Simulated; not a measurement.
{"formula": "FeGe", "space_group": "P6/mmm", "property": "relaxed structure and ground state", "method": {"name": "revPBE", "program": "dft", "in_general": "The crystal is relaxed with density functional theory in a plane-wave PAW code, using revPBE, a GGA functional, with spin. DFT starts from a learned potential's guess (PET-MAD or PET-OMat) where that lies near the starting structure, and from the starting structure too where the guess goes far. A few collinear magnetic orders are tried wherever a moment survives, and the relaxation keeps the starting symmetry unless such an order lowers it. All this is at 0 K, for perfectly ordered crystals, without zero-point energy, spin–orbit coupling, a Hubbard U or long-range dispersion forces."}, "values": {"volume_Å3_per_atom": 14.69, "density_g_per_cm3": 7.26, "formation_energy_eV_per_atom": -0.097, "band_gap_eV": 0.0, "magnetic_order": "antiferromagnetic", "net_spin_moment_μB_per_formula_unit": 0.0, "largest_atomic_spin_moment_μB": 1.58}, "structure": {"cell": {"a": 4.985, "c": 4.095}, "sites": [["Fe", "3f", 0.5, 0, 0], ["Ge", "1a", 0, 0, 0], ["Ge", "2d", "1/3", "2/3", 0.5]], "relaxed_in": "revPBE", "starting_structure": "a calculated one from the Materials Project", "before_relaxation": {"space_group": "P6/mmm", "cell": {"a": 4.998, "c": 4.116}, "sites": [["Fe", "3f", 0.5, 0, 0], ["Ge", "1a", 0, 0, 0], ["Ge", "2d", "1/3", "2/3", 0.5]]}}, "notes_on_the_results": {"notes": ["Relaxed FeGe: space group P6/mmm, 6 atoms in the primitive cell, 14.69 Å³ per atom, 7.26 g/cm³", "Neighbours: Fe has 4 Fe at 2.49 Å and 6 Ge (2 at 2.49 and 4 at 2.50 Å). Ge1 has 6 Fe at 2.49 Å. Ge2 has 6 Fe at 2.50 Å and 3 Ge at 2.88 Å.", "Formation energy: −0.097 eV per atom, from ferromagnetic bcc Fe (space group Im-3m) and Ge (space group Fd-3m).", "Magnetism: antiferromagnetic, with no net moment. Spins are parallel out to 2.49 Å, and opposed in all of the Fe–Fe pairs at 4.10 Å and in none at 4.32 Å. The spins form alternating (001) layers, 4.1 Å apart. The moments within atomic spheres, whose radii are about 0.4 of each atom's shortest bond and so grow with it, are Fe ±1.58, Ge1 ±0.09 μB.", "This is the lowest state found from 14 collinear starts. On the structure relaxed from parallel spins, rougher runs with fewer k-points give the states these energies in meV per Fe, by the share of Fe–Fe pairs that are opposed: this order (none at 2.49 Å, all at 4.08 Å and none at 4.32 Å), −13.7; parallel, 0; 1/3 at 2.49 Å, all at 4.08 Å and 2/3 at 4.32 Å, +70; 1/3 at 2.49 Å, none at 4.08 Å and 2/3 at 4.32 Å, +80. With each relaxed and with the full k-points, this state lies 15.8 meV per Fe below parallel spins. The list leaves out further states, from +109 up.", "Band gap (revPBE): none, so it is a metal. The density of states at the Fermi level, averaged over about 0.1 eV, is 0.73 per eV per atom."]}, "run_times": {"this_calculation": ["revPBE single point, 21 runs: from 5 s (6 atoms, 490 k-points, spin-polarised, light settings) to 31 s (12 atoms, 216 k-points, spin-polarised, light settings) on 4 vCPUs (AMD EPYC), summing to 4.1 min.", "revPBE relaxation (6 atoms, 576 k-points, spin-polarised, 6 steps): 20 s on 4 vCPUs (AMD EPYC).", "revPBE relaxation, 4 runs (12 atoms, spin-polarised): from 10 s to 22 s (both of those: 256 k-points, 6 steps) on 16 vCPUs, summing to 57 s.", "revPBE relaxation (12 atoms, 320 k-points, spin-polarised, 7 steps): 2.3 min on 16 vCPUs (AMD EPYC).", "revPBE single point with band energies (12 atoms, 600 k-points, bands at 125 k-points, spin-polarised): 15 s on 16 vCPUs (AMD EPYC).", "Together these used 74 vCPU-minutes."]}}